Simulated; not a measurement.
{"formula": "Pt2CuZn", "space_group": "Fm-3m", "property": "plasma frequency and Fermi velocity", "method": {"name": "r²SCAN", "program": "The DFT code and BoltzTraP2 26.3.1", "known_error": "In our tests on 28 metals, its plasma frequencies missed the measured ones by 13% in the median and were mostly too high, most of all in the magnets Fe and FeSn, at 1.7 and 2.6 times the measured."}, "notes": ["BoltzTraP2 interpolated the bands from 145 irreducible k-points. The sums over the Fermi surface are at 300 K, without spin–orbit coupling. The plasma frequency is Drude's, unscreened. All electrons are taken to have one mean free path λ, which isn't calculated. Correlations that make electrons heavier are left out."], "values": {"plasma_frequency_eV": 5.97, "rms_fermi_velocity_1e5_m_per_s": 10.9, "resistivity_times_mean_free_path_1e-16_ohm_m2": 15.0}, "structure": {"cell": {"a": 6.029}, "sites": [["Pt", "8c", 0.25, 0.25, 0.25], ["Cu", "4a", 0, 0, 0], ["Zn", "4b", 0.5, 0.5, 0.5]], "relaxed_in": "r²SCAN", "starting_structure": "a calculated one from the Open Quantum Materials Database"}, "ground_state": {"method": "r²SCAN", "program": "dft", "energy_above_hull_meV_per_atom": 1, "magnetic_order": "none"}, "notes_on_the_results": {"notes": ["On their own k-mesh, these sums have 0.16 states per eV and atom at the Fermi level.", "The remaining notes are on the crystal's structure and ground state.", "The crystal's relaxation began in space group Pmmn with 8 atoms in the primitive cell, and ended within 0.03 Å of the higher symmetry of space group Fm-3m."]}, "run_times": {"this_property": ["r²SCAN single point with band energies, 3 runs (4 atoms, 9×9×9 k-mesh): from 6 s (bands at 56 k-points) to 10 s (bands at 320 k-points) on 4 vCPUs (Intel Xeon), summing to 25 s.", "BoltzTraP2, band interpolation and Boltzmann transport, 2 runs (4 atoms): 9 s (5 bands, 145 irreducible k-points) and 10 s (4 bands, 56 irreducible k-points) on 4 vCPUs (AMD EPYC).", "Together these used 2.9 vCPU-minutes."]}}